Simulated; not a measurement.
{"material": "amorphous Y₆₅Zr₃₅ oxide", "family": "amorphous high-κ oxides", "design": {"base": "Zr", "second": "Y", "second_percent": 65, "third": null, "third_percent": 0, "fourth": null, "fourth_percent": 0, "nitrogen": 0}, "nominal_atomic_percent": {"O": 62.62, "Y": 24.3, "Zr": 13.08}, "method": "One cell of this glass, which learned potentials quenched from the melt and DFT then relaxed. One cell's values scatter about the glass's. Springs kept the hot anions from pairing. So fast a quench leaves more disorder than a real glass has, and the composition may really crystallise or unmix. VASP then calculated the cells in r²SCAN+rVV10 at one k-point, without spin. A cell counts as relaxed if no force is over 0.15 eV/Å. A learned potential proposes how the ions follow a strain or a field, and directions in which it slides are pinned. That can leave one cell's modulus a fifth too high. The moduli are Voigt's averages, an upper bound. Neighbours are counted within 1.32 times the cation's usual distance to its three nearest anions, and their means are over the cations. The mean bond length averages each kind of bond's median. The formation energy is from the elements' crystals and molecules, whose runs had their own cutoff and k-meshes, with no correction. The electrons' responses are plain r²SCAN's. The spectrum is of independent electrons on a finer mesh, with the empty bands raised by HSE06's shift. Tauc's line is fitted where α is 30,000 to 200,000 per cm, and no gap is given where it ends well below the cells' lowest transitions. The index is at 633 nm, from ε∞ in a finite field, with that spectrum's dispersion.", "check_against_measurements": {"summary": "Against measurements on dense films and bulk glasses of oxides and oxynitrides, this method's mean error, and its root-mean-square error in a change, were: density 1% low and 5% (45 cases); Young's modulus 18% low and 21% (29 cases); index 1% high and 3% (34 cases); dielectric constant κ 3% low and 37% (76 cases); Tauc gap 13% low and 23% (31 cases, and 1 with no value). Over amorphous materials of all sorts, they were 1% high and 2% for 50 bond lengths, and 1% high and 13% for 53 coordination numbers. No formation energy or thermal conductivity was compared.", "properties": {"density": {"bar": "met", "least_change_taken_as_resolved": "12%"}, "Young's modulus": {"bar": "missed, with an error in a change of 21% (23% among films), against a bar of 11% and 64% for predicting no change", "least_change_taken_as_resolved": "26%"}, "refractive index": {"bar": "missed, with an error in a change of 4.1% among films, against a bar of 3.5% and 19% for predicting no change", "least_change_taken_as_resolved": "7%"}, "dielectric constant κ": {"bar": "missed, with an error in a change of 37% (45% among films), against a bar of 15% and 90% for predicting no change", "least_change_taken_as_resolved": "57%"}, "Tauc gap": {"bar": "missed, with an error in a change of 23%, against a bar of 9% and 39% for predicting no change", "least_change_taken_as_resolved": "26%"}, "mean bond length": {"bar": "missed, with an error in a change of 2.7% among films, against a bar of 2% and 22% for predicting no change", "least_change_taken_as_resolved": "4%"}, "mean coordination number": {"bar": "missed, with an error in a change of 13% (15% among films), against a bar of 10% and 69% for predicting no change", "least_change_taken_as_resolved": "17%"}}}, "known_limit": "In the comparison with measurements, five of nine films with much La or Zr had a calculated κ of 1.6 to 1.8 times the measured one, though two of LaLuO₃ had a third too little. So a rise in κ that comes from adding either may not be real.", "atoms_in_the_cell": {"O": 62, "Y": 24, "Zr": 13}, "density_g_per_cm3": 5.265, "youngs_modulus_gpa": 108.657, "mean_coordination": 6.216, "mean_bond_length_angstrom": 2.233, "formation_energy_ev_per_atom": -3.755, "static_dielectric_constant": 21.071, "refractive_index": 2.057, "tauc_gap_ev": 5.185, "bulk_modulus_gpa": 108.026, "shear_modulus_gpa": 40.776, "electronic_dielectric_constant": 4.099, "hse06_gap_between_levels_at_gamma_ev": 5.064, "failures": [], "structure_from_the_learned_potential": {"cubic_cell_side_angstrom": 11.07, "positions_angstrom": {"O": [[0.309, 7.288, 9.024], [10.845, 1.955, 10.934], [4.427, 9.408, 2.99], [9.274, 8.08, 4.606], [10.103, 6.956, 0.748], [8.756, 3.085, 8.879], [7.023, 7.749, 10.733], [2.938, 1.962, 10.939], [0.556, 8.085, 6.217], [0.101, 3.228, 2.561], [1.604, 10.495, 1.243], [9.304, 10.652, 4.859], [9.17, 8.788, 7.417], [6.843, 5.07, 3.028], [5.575, 4.91, 8.273], [1.294, 6.31, 2.582], [8.383, 5.266, 6.34], [6.759, 4.911, 10.94], [0.726, 0.731, 3.706], [9.84, 9.819, 9.841], [6.94, 7.932, 3.141], [1.464, 8.816, 3.668], [0.091, 4.548, 8.601], [6.151, 8.98, 5.957], [3.682, 1.597, 3.635], [8.824, 1.26, 2.566], [2.782, 4.621, 4.934], [5.11, 6.802, 0.998], [6.511, 1.275, 6.823], [2.535, 2.85, 8.144], [4.171, 0.565, 8.497], [2.479, 9.209, 8.58], [6.915, 2.805, 1.401], [5.221, 0.719, 1.003], [4.866, 3.143, 5.925], [7.364, 10.094, 1.563], [0.536, 10.709, 6.237], [0.988, 0.422, 8.913], [2.397, 7.689, 0.425], [6.739, 10.945, 4.115], [3.738, 5.323, 10.522], [5.87, 2.576, 9.902], [10.12, 9.669, 2.492], [4.775, 7.429, 8.54], [8.792, 6.584, 9.032], [2.753, 5.819, 7.529], [0.25, 5.569, 5.599], [8.011, 1.074, 10.614], [0.966, 5.037, 0.112], [3.717, 7.856, 5.914], [1.1, 2.323, 5.78], [9.306, 5.512, 3.019], [4.625, 9.733, 10.396], [6.925, 9.876, 8.575], [6.349, 2.446, 3.8], [3.816, 10.973, 5.796], [9.198, 2.827, 5.042], [3.894, 6.654, 3.37], [9.252, 4.494, 0.472], [9.36, 1.082, 7.104], [5.72, 6.159, 5.267], [3.526, 4.135, 2.18]], "Y": [[10.015, 6.622, 6.958], [7.88, 6.336, 4.566], [2.702, 10.703, 3.256], [9.808, 0.982, 9.317], [6.029, 0.336, 9.933], [5.517, 8.961, 1.1], [0.316, 9.404, 8.121], [4.938, 4.451, 3.989], [2.223, 0.855, 7.124], [4.697, 2.807, 8.099], [10.771, 0.82, 1.738], [4.545, 9.5, 7.581], [2.465, 7.115, 9.359], [1.374, 3.132, 10.075], [8.383, 3.4, 3.095], [0.626, 8.394, 1.545], [7.768, 10.428, 6.521], [8.055, 3.134, 6.867], [1.4, 4.253, 6.809], [2.725, 10.874, 10.362], [7.781, 6.243, 1.323], [1.99, 2.961, 3.734], [1.942, 6.749, 4.782], [4.653, 2.895, 0.711]], "Zr": [[10.346, 5.759, 10.009], [10.906, 5.093, 1.884], [5.084, 8.132, 4.403], [5.289, 1.273, 5.118], [10.431, 1.295, 5.326], [7.828, 3.137, 10.631], [4.612, 6.134, 6.982], [8.356, 8.604, 9.328], [10.957, 9.316, 4.82], [5.558, 6.167, 10.076], [3.227, 6.107, 1.471], [8.269, 9.563, 3.314], [6.819, 0.932, 2.227]]}}, "structure_relaxed_by_dft": {"cubic_cell_side_angstrom": 11.079, "positions_angstrom": {"O": [[0.311, 7.292, 9.028], [10.88, 1.961, 10.94], [4.418, 9.412, 2.997], [9.255, 8.091, 4.648], [10.115, 6.954, 0.741], [8.776, 3.1, 8.879], [7.031, 7.755, 10.744], [2.959, 1.965, 10.947], [0.555, 8.09, 6.214], [0.076, 3.239, 2.56], [1.594, 10.509, 1.243], [9.297, 10.664, 4.866], [9.196, 8.807, 7.446], [6.842, 5.066, 3.031], [5.568, 4.914, 8.282], [1.293, 6.318, 2.583], [8.386, 5.267, 6.345], [6.761, 4.917, 10.937], [0.722, 0.739, 3.698], [9.87, 9.835, 9.866], [6.935, 7.932, 3.13], [1.466, 8.819, 3.667], [0.111, 4.547, 8.61], [6.168, 8.98, 5.969], [3.667, 1.603, 3.659], [8.84, 1.246, 2.581], [2.787, 4.625, 4.942], [5.116, 6.802, 0.991], [6.513, 1.275, 6.836], [2.547, 2.85, 8.143], [4.168, 0.559, 8.512], [2.485, 9.213, 8.582], [6.949, 2.809, 1.395], [5.234, 0.724, 1.009], [4.877, 3.137, 5.928], [7.369, 10.1, 1.571], [0.535, 10.716, 6.224], [0.993, 0.423, 8.905], [2.406, 7.704, 0.429], [6.733, 10.949, 4.122], [3.728, 5.327, 10.532], [5.881, 2.576, 9.91], [10.129, 9.659, 2.526], [4.781, 7.436, 8.547], [8.802, 6.593, 9.03], [2.753, 5.829, 7.539], [0.25, 5.569, 5.597], [8.027, 1.082, 10.622], [0.969, 5.053, 0.111], [3.726, 7.863, 5.919], [1.091, 2.328, 5.784], [9.299, 5.535, 3.011], [4.631, 9.743, 10.408], [6.947, 9.886, 8.597], [6.34, 2.44, 3.776], [3.826, 10.983, 5.803], [9.184, 2.821, 5.043], [3.899, 6.659, 3.369], [9.257, 4.495, 0.463], [9.372, 1.082, 7.112], [5.725, 6.164, 5.27], [3.522, 4.134, 2.183]], "Y": [[10.025, 6.635, 6.954], [7.881, 6.342, 4.57], [2.701, 10.71, 3.263], [9.826, 0.992, 9.328], [6.036, 0.336, 9.943], [5.516, 8.963, 1.113], [0.32, 9.408, 8.119], [4.932, 4.448, 3.998], [2.228, 0.854, 7.12], [4.709, 2.799, 8.098], [10.782, 0.811, 1.729], [4.549, 9.503, 7.591], [2.464, 7.111, 9.371], [1.398, 3.152, 10.085], [8.406, 3.403, 3.087], [0.626, 8.402, 1.542], [7.78, 10.426, 6.546], [8.055, 3.136, 6.874], [1.413, 4.255, 6.811], [2.723, 10.883, 10.365], [7.766, 6.251, 1.332], [1.973, 2.969, 3.732], [1.945, 6.765, 4.788], [4.669, 2.899, 0.721]], "Zr": [[10.345, 5.757, 10.011], [10.906, 5.111, 1.877], [5.09, 8.132, 4.406], [5.3, 1.264, 5.11], [10.43, 1.292, 5.329], [7.833, 3.156, 10.625], [4.616, 6.139, 6.987], [8.378, 8.615, 9.354], [10.954, 9.325, 4.813], [5.561, 6.185, 10.082], [3.221, 6.111, 1.474], [8.262, 9.573, 3.325], [6.832, 0.937, 2.231]]}}, "run_times": ["melt and quench on the learned potential PET-MAD-S 1.6 (with VASP's single points, to correct its pressure), 6 runs (99 atoms): 5,133 to 18,135 s each on 4 vCPUs (AMD EPYC, Intel Xeon).", "r²SCAN+rVV10 relaxation in VASP, 6 runs (99 atoms): 388 to 713 s each on 16 vCPUs (AMD EPYC, Intel Xeon).", "r²SCAN response to a field in VASP, 4 runs (99 atoms): 1,704 to 3,500 s each on 16 vCPUs (AMD EPYC, Intel Xeon).", "r²SCAN+rVV10 force constants in VASP, 4 runs (99 atoms): 581 to 774 s each on 16 vCPUs (AMD EPYC, Intel Xeon).", "r²SCAN+rVV10 elastic constants in VASP, 6 runs (99 atoms): 817 to 1,104 s each on 16 vCPUs (AMD EPYC, Intel Xeon).", "HSE06 levels in VASP, 4 runs (99 atoms): 223 to 623 s each on 16 vCPUs (AMD EPYC, Intel Xeon).", "r²SCAN optical spectrum in VASP, 4 runs (99 atoms): 487 to 1,360 s each on 16 vCPUs (AMD EPYC, Intel Xeon)."]}